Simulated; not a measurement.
{"material": "amorphous AlScO₃ on In₂AsP", "family": "amorphous insulators on silicon, germanium and other cubic channels", "design": {"channel": "In2AsP", "host": "Al", "guest": "Sc", "share": 0.5, "nitrogen": 0}, "what": "one cell of amorphous AlScO₃", "formula": "Al23Sc23O69", "method": "Quenched from the melt with the learned potential PET-MAD, which also gave the vibrations, and relaxed with its cell in r²SCAN (our DFT code). The gap with vibrations is from one snapshot, so its difference from the gap at rest is noisy. A gap is at Γ. It passes over one filled level for every 20 anions, and up to as many empty ones that are spread over fewer than ten atoms. Our DFT code is version 0.2.0, and VASP is version 6.6.1, in our patched build r10. PET-MAD gives forces in two ways, as the gradient of its energy and by a quicker direct prediction, which needn't agree with it. This cell was quenched with the gradient, and the glasses in the method's own check against measurements with the direct forces. The optical permittivity is from r²SCAN in VASP.", "check_against_measurements": {"summary": "This method failed its check, against internal photoemission from one group on 12 channels and photoemission from seven groups on silicon. Between channels, a change in the insulator's conduction edge over the channel's valence edge was 0.68 eV off (root mean square), where 0.5 was allowed and predicting no change gives 0.70. A change of insulator was 0.69 eV off for electrons, against 0.64, and 0.87 for holes, against 0.92. Without silica, both were about twice as far off as predicting no change. Against internal photoemission, the conduction edges of insulators other than silica lay 0.5 eV too low on silicon, on average, and 0.5 eV too high on germanium. Barriers for holes were 0.7 eV too high on average, and Al₂O₃'s and HfO₂'s on silicon 0.9 to 2.3 eV too high. Nine of the alloy channels weren't compared, SiGe among them. The channel's gap, which the barrier for electrons subtracts, is unchecked, as are the density, the permittivity and the bonds.", "properties": {}}, "caveats": ["By our own rule, a cell is partly crystallised if its cations' strongest Bragg peak is over half a perfect crystal's. Glassy ones have 0.15 to 0.4 of it, and some lie between.", "The hybrid's gaps of these glasses can miss those of real films by about 2 eV either way. Silica's is 9.9 eV against a measured 8.9 (Afanas'ev and Stesmans, 2000)."], "quench_ps": 13.8, "partly_crystallised": false, "density_g_cm3": 3.339, "optical_permittivity_zz": 3.415, "gap_ev": {"r2scan": 4.293, "hse06": 5.447, "dielectric_dependent_pbe0": 6.612, "dielectric_dependent_pbe0_with_vibrations": 6.037}, "cations": {"Al": {"anions_around": 4.304, "median_bond_angstrom": 1.778}, "Sc": {"anions_around": 6.174, "median_bond_angstrom": 2.142}}, "largest_force_left_ev_angstrom": 0.034, "structure_from_learned_potential": {"lattice_angstrom": [[11.172, 0.0, 0.0], [0.0, 11.172, 0.0], [0.0, 0.0, 11.172]], "sites_fractional": [["O", 0.5575, 0.281, 0.6874], ["O", 0.9622, 0.4288, 0.8779], ["O", 0.9222, 0.2607, 0.7241], ["O", 0.8498, 0.1183, 0.0687], ["Al", 0.9094, 0.973, 0.0965], ["O", 0.1683, 0.072, 0.3523], ["O", 0.7269, 0.7635, 0.5967], ["Al", 0.6752, 0.1789, 0.7109], ["Sc", 0.6805, 0.4653, 0.0544], ["Al", 0.8006, 0.5518, 0.3166], ["O", 0.9364, 0.9196, 0.237], ["Al", 0.6144, 0.7047, 0.7072], ["Sc", 0.2901, 0.9402, 0.3618], ["O", 0.4436, 0.0244, 0.3116], ["Al", 0.4592, 0.6393, 0.9564], ["O", 0.9083, 0.8859, 0.465], ["Al", 0.9947, 0.4196, 0.696], ["Sc", 0.6841, 0.7911, 0.0095], ["Al", 0.3528, 0.0989, 0.9168], ["Al", 0.5973, 0.9802, 0.2847], ["O", 0.0628, 0.1542, 0.165], ["O", 0.1808, 0.318, 0.3905], ["O", 0.7221, 0.1883, 0.8617], ["O", 0.1407, 0.1119, 0.6734], ["Sc", 0.9873, 0.0307, 0.3711], ["Sc", 0.9129, 0.6806, 0.6117], ["O", 0.8356, 0.3445, 0.0747], ["O", 0.0046, 0.3616, 0.2277], ["O", 0.7689, 0.6981, 0.3613], ["O", 0.1904, 0.547, 0.3011], ["O", 0.3722, 0.7736, 0.9332], ["Al", 0.1718, 0.2141, 0.2688], ["O", 0.6532, 0.0229, 0.6945], ["Sc", 0.0302, 0.4668, 0.3769], ["Sc", 0.8809, 0.256, 0.907], ["O", 0.6147, 0.851, 0.192], ["Sc", 0.4254, 0.3521, 0.9763], ["Sc", 0.8628, 0.2695, 0.4811], ["O", 0.3369, 0.3799, 0.5625], ["O", 0.5292, 0.7505, 0.4187], ["O", 0.9563, 0.6954, 0.8285], ["O", 0.9457, 0.1068, 0.5329], ["O", 0.3436, 0.7806, 0.2333], ["O", 0.1938, 0.5906, 0.8615], ["Al", 0.2186, 0.5576, 0.0085], ["Sc", 0.3089, 0.4485, 0.3899], ["O", 0.0432, 0.9613, 0.013], ["O", 0.5268, 0.3556, 0.1377], ["O", 0.1418, 0.835, 0.8581], ["O", 0.5928, 0.3986, 0.9179], ["Sc", 0.9704, 0.4733, 0.0917], ["Sc", 0.5093, 0.716, 0.2333], ["Sc", 0.7914, 0.9951, 0.5652], ["Sc", 0.1688, 0.739, 0.5328], ["O", 0.5053, 0.8268, 0.7181], ["Sc", 0.945, 0.7654, 0.3353], ["O", 0.9025, 0.9999, 0.7433], ["O", 0.9334, 0.5877, 0.2342], ["O", 0.2605, 0.0256, 0.0222], ["O", 0.2858, 0.2417, 0.906], ["Al", 0.2692, 0.0261, 0.6421], ["Al", 0.1187, 0.099, 0.0288], ["O", 0.6286, 0.1035, 0.1914], ["Al", 0.9129, 0.2325, 0.1788], ["O", 0.1418, 0.4224, 0.0236], ["O", 0.0477, 0.7939, 0.6503], ["O", 0.5494, 0.6203, 0.8303], ["O", 0.6801, 0.4956, 0.2386], ["O", 0.1503, 0.3628, 0.7368], ["O", 0.084, 0.5681, 0.6654], ["O", 0.2653, 0.9065, 0.5372], ["O", 0.0202, 0.3634, 0.5417], ["O", 0.8068, 0.576, 0.9922], ["Al", 0.3595, 0.8236, 0.7799], ["Al", 0.6791, 0.7917, 0.4486], ["Al", 0.4649, 0.625, 0.4858], ["Sc", 0.2646, 0.5188, 0.6995], ["O", 0.4781, 0.1601, 0.9962], ["O", 0.5713, 0.6507, 0.0695], ["Al", 0.1154, 0.6987, 0.7727], ["Sc", 0.4675, 0.2512, 0.5381], ["O", 0.8433, 0.4377, 0.4121], ["Al", 0.1497, 0.3249, 0.8925], ["O", 0.3707, 0.5311, 0.0314], ["Al", 0.9858, 0.1191, 0.6858], ["O", 0.8511, 0.5231, 0.7001], ["O", 0.0552, 0.1998, 0.9256], ["O", 0.1652, 0.6831, 0.095], ["Al", 0.5497, 0.4212, 0.2775], ["Sc", 0.6541, 0.105, 0.0131], ["O", 0.3097, 0.6029, 0.506], ["Al", 0.8776, 0.5629, 0.853], ["O", 0.3412, 0.9923, 0.7855], ["O", 0.5529, 0.5838, 0.6081], ["Sc", 0.1877, 0.2687, 0.5745], ["O", 0.2711, 0.7209, 0.698], ["O", 0.2988, 0.243, 0.186], ["O", 0.8811, 0.1761, 0.3239], ["O", 0.3383, 0.1424, 0.5636], ["Sc", 0.2144, 0.8454, 0.0107], ["O", 0.7289, 0.1842, 0.5606], ["O", 0.1427, 0.7994, 0.346], ["O", 0.4663, 0.5414, 0.3406], ["Al", 0.2109, 0.6933, 0.2482], ["Sc", 0.4608, 0.1861, 0.2076], ["Al", 0.617, 0.9132, 0.7946], ["O", 0.4913, 0.3047, 0.3662], ["O", 0.0031, 0.6419, 0.4609], ["O", 0.676, 0.9483, 0.4203], ["Sc", 0.956, 0.875, 0.8588], ["O", 0.708, 0.785, 0.8223], ["O", 0.8392, 0.868, 0.0068], ["O", 0.6017, 0.9486, 0.9464], ["O", 0.3839, 0.4396, 0.8083], ["Sc", 0.5449, 0.4531, 0.7529]]}, "structure_after_r2scan": {"lattice_angstrom": [[11.148, 0.313, 0.058], [0.313, 10.997, -0.092], [0.058, -0.092, 11.201]], "sites_fractional": [["O", 0.5483, 0.2723, 0.6969], ["O", 0.9498, 0.4389, 0.8895], ["O", 0.9225, 0.2677, 0.7324], ["O", 0.8501, 0.1329, 0.0707], ["Al", 0.9002, 0.9802, 0.0977], ["O", 0.1683, 0.0838, 0.3583], ["O", 0.7291, 0.7521, 0.5902], ["Al", 0.6732, 0.1715, 0.7182], ["Sc", 0.6776, 0.4746, 0.0568], ["Al", 0.8013, 0.5545, 0.3113], ["O", 0.9271, 0.9209, 0.2343], ["Al", 0.6253, 0.6927, 0.7017], ["Sc", 0.2928, 0.9451, 0.3614], ["O", 0.4437, 0.0235, 0.3068], ["Al", 0.4585, 0.6272, 0.9474], ["O", 0.9121, 0.8916, 0.4615], ["Al", 0.9928, 0.4221, 0.7072], ["Sc", 0.6807, 0.7794, 0.0017], ["Al", 0.3616, 0.0866, 0.9216], ["Al", 0.5991, 0.9742, 0.2812], ["O", 0.0582, 0.1375, 0.1718], ["O", 0.1827, 0.3262, 0.3956], ["O", 0.725, 0.1785, 0.8657], ["O", 0.1421, 0.1146, 0.6728], ["Sc", 0.9921, 0.0346, 0.3641], ["Sc", 0.9135, 0.6756, 0.6076], ["O", 0.842, 0.3589, 0.0851], ["O", 0.0272, 0.3499, 0.2266], ["O", 0.7721, 0.7045, 0.3562], ["O", 0.1939, 0.5487, 0.2998], ["O", 0.369, 0.7642, 0.9234], ["Al", 0.1601, 0.2277, 0.2653], ["O", 0.6502, 0.0173, 0.6897], ["Sc", 0.0361, 0.4681, 0.3806], ["Sc", 0.8762, 0.2601, 0.9129], ["O", 0.616, 0.8409, 0.1892], ["Sc", 0.4363, 0.3454, 0.9734], ["Sc", 0.8622, 0.2779, 0.488], ["O", 0.3356, 0.3775, 0.5664], ["O", 0.5277, 0.7504, 0.421], ["O", 0.9597, 0.7021, 0.8508], ["O", 0.9501, 0.1121, 0.5292], ["O", 0.3436, 0.7807, 0.2369], ["O", 0.1934, 0.5953, 0.8642], ["Al", 0.2216, 0.5558, 0.0076], ["Sc", 0.3138, 0.4477, 0.392], ["O", 0.0333, 0.9562, 0.0129], ["O", 0.5306, 0.3537, 0.1389], ["O", 0.1361, 0.8454, 0.8492], ["O", 0.6018, 0.3966, 0.9195], ["Sc", 0.9819, 0.4705, 0.0904], ["Sc", 0.511, 0.7099, 0.2332], ["Sc", 0.7953, 0.0009, 0.5596], ["Sc", 0.167, 0.7475, 0.5326], ["O", 0.5068, 0.8144, 0.7083], ["Sc", 0.9448, 0.7678, 0.3317], ["O", 0.899, 0.0104, 0.7362], ["O", 0.9361, 0.5831, 0.2314], ["O", 0.2581, 0.0186, 0.0181], ["O", 0.3014, 0.2361, 0.8971], ["Al", 0.2741, 0.0256, 0.6433], ["Al", 0.1127, 0.0901, 0.0314], ["O", 0.633, 0.0932, 0.1876], ["Al", 0.9135, 0.2369, 0.1825], ["O", 0.1491, 0.4199, 0.0179], ["O", 0.0352, 0.7935, 0.6538], ["O", 0.5672, 0.617, 0.8311], ["O", 0.6765, 0.5006, 0.2421], ["O", 0.151, 0.3617, 0.7427], ["O", 0.0755, 0.5672, 0.6732], ["O", 0.2661, 0.9052, 0.5369], ["O", 0.0171, 0.3652, 0.5494], ["O", 0.7882, 0.6032, 0.9958], ["Al", 0.3608, 0.8162, 0.7732], ["Al", 0.6745, 0.7921, 0.4495], ["Al", 0.4652, 0.6254, 0.4869], ["Sc", 0.2637, 0.5161, 0.7015], ["O", 0.4813, 0.1525, 0.0047], ["O", 0.5627, 0.6454, 0.0659], ["Al", 0.1094, 0.7013, 0.7752], ["Sc", 0.4704, 0.2443, 0.5405], ["O", 0.849, 0.445, 0.4105], ["Al", 0.1603, 0.3139, 0.8926], ["O", 0.3735, 0.5249, 0.0306], ["Al", 0.9867, 0.1234, 0.6817], ["O", 0.8443, 0.5337, 0.709], ["O", 0.0586, 0.2016, 0.9325], ["O", 0.166, 0.6846, 0.097], ["Al", 0.5529, 0.4168, 0.2793], ["Sc", 0.6618, 0.0798, 0.0101], ["O", 0.3098, 0.605, 0.5051], ["Al", 0.868, 0.5802, 0.8606], ["O", 0.3443, 0.9859, 0.7839], ["O", 0.5573, 0.5736, 0.6045], ["Sc", 0.1887, 0.2682, 0.5724], ["O", 0.2657, 0.7184, 0.6958], ["O", 0.2936, 0.2413, 0.1866], ["O", 0.8785, 0.1876, 0.3272], ["O", 0.3434, 0.1366, 0.562], ["Sc", 0.2094, 0.839, 0.0009], ["O", 0.7304, 0.1901, 0.5696], ["O", 0.1394, 0.8074, 0.3461], ["O", 0.4661, 0.5417, 0.3414], ["Al", 0.2133, 0.6961, 0.2489], ["Sc", 0.4596, 0.1834, 0.2029], ["Al", 0.6105, 0.906, 0.7851], ["O", 0.4915, 0.304, 0.3682], ["O", 0.0108, 0.6432, 0.4585], ["O", 0.6726, 0.9492, 0.4203], ["Sc", 0.9473, 0.8847, 0.8546], ["O", 0.7166, 0.7815, 0.8133], ["O", 0.8057, 0.9081, 0.0004], ["O", 0.5754, 0.9381, 0.9345], ["O", 0.3932, 0.4533, 0.8101], ["Sc", 0.555, 0.4495, 0.7514]]}, "run_times": ["r²SCAN and HSE06 on the channel's crystal in our DFT code (8 atoms): 118 s on 16 vCPUs (AMD EPYC).", "melt and quench of the insulator on the channel with PET-MAD, 10 runs (265 atoms): 601 to 2,097 s each on 16 vCPUs (AMD EPYC, Intel Xeon).", "r²SCAN relaxation of the stack in our DFT code, 10 runs (265 atoms): 243 to 558 s each on 16 vCPUs (AMD EPYC, Intel Xeon).", "melt, quench and vibrations of the glass with PET-MAD, on its energy's gradient, 6 runs (115 atoms): 4,262 to 4,514 s each on 4 vCPUs (AMD EPYC).", "r²SCAN relaxation of the glass in our DFT code, 6 runs (115 atoms): 136 to 219 s each on 16 vCPUs (AMD EPYC, Intel Xeon).", "levels of the glass in our DFT code, once with HSE06 and twice with dielectric-dependent PBE0, 6 runs (115 atoms): 196 to 731 s each on 16 vCPUs (AMD EPYC, Intel Xeon)."]}